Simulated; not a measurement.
{"series": "Kinks every 3 periods in the step along [1-11] between the (110) terraces of bcc crystals", "what_changes": "the crystal", "about": "These values are gathered from the members' own records, and the series may have further members that aren't given here. A pair of members is compared in the methods that have both. The methods disagree on it if two put it in opposite orders, each by more than any stated margin, and it's otherwise too close to tell if one is within that margin. Signs are counted likewise. A percentage is null where the mean size is within the margin. Agreement between methods doesn't show that they're right.", "quantities": [{"quantity": "the kink's energy, in meV", "methods_and_checks": [{"for": ["Mo", "W"], "about": "Single points in VASP on PBEsol's structures, each stretched to the method's own bulk lattice, at 0 K and with no reconstruction. The slabs are about 12.5 Å thick, with 0.3 eV of smearing. The method missed our check against ten measured kink energies: r²SCAN+rVV10 was within about 35% on Cu, Ag and Ni, up to 53% high on Pt, and far off on Pb. It was far off on TiN too, in a comparison that isn't like for like."}, {"for": ["Ta"], "about": "Single points in VASP on PBEsol's structures, each stretched to the method's own bulk lattice, at 0 K and with no reconstruction. The slabs are about 18 Å thick, with 0.3 eV of smearing. The method missed our check against ten measured kink energies: r²SCAN+rVV10 was within about 35% on Cu, Ag and Ni, up to 53% high on Pt, and far off on Pb. It was far off on TiN too, in a comparison that isn't like for like."}], "members": [{"member": "Mo", "r²SCAN+rVV10": 319.0, "PBEsol": 305.0, "RPBE": 267.0, "LDA": 313.0}, {"member": "Ta", "note": "A numerical check moves PBEsol's 163 meV by 16 meV, so the values may be off by about as much.", "r²SCAN+rVV10": 129.0, "PBEsol": 163.0, "RPBE": 115.0, "LDA": 186.0}, {"member": "W", "r²SCAN+rVV10": 471.0, "PBEsol": 454.0, "RPBE": 412.0, "LDA": 456.0}], "agreement": {"margin": 15.0, "all methods": {"on_each_member's_sign": {"agree": 3, "disagree": 0}, "on_each_pair's_order": {"agree": 3, "disagree": 0}}, "PBEsol against r²SCAN+rVV10": {"on_each_member's_sign": {"agree": 3, "disagree": 0}, "on_each_pair's_order": {"agree": 3, "disagree": 0}, "mean_difference": 1.0, "mean_absolute_difference_as_percent_of_the_mean_size": 7.1, "mean_absolute_difference_in_changes_between_members_as_percent_of_their_mean_size": 14.9}, "RPBE against r²SCAN+rVV10": {"on_each_member's_sign": {"agree": 3, "disagree": 0}, "on_each_pair's_order": {"agree": 3, "disagree": 0}, "mean_difference": -41.7, "mean_absolute_difference_as_percent_of_the_mean_size": 13.6, "mean_absolute_difference_in_changes_between_members_as_percent_of_their_mean_size": 13.2}, "LDA against r²SCAN+rVV10": {"on_each_member's_sign": {"agree": 3, "disagree": 0}, "on_each_pair's_order": {"agree": 3, "disagree": 0}, "mean_difference": 12.0, "mean_absolute_difference_as_percent_of_the_mean_size": 8.5, "mean_absolute_difference_in_changes_between_members_as_percent_of_their_mean_size": 21.1}}}]}